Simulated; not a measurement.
{"material": "amorphous BaO on InP", "family": "amorphous insulators on silicon, germanium and other cubic channels", "design": {"channel": "InP", "host": "Ba", "guest": null, "share": 0.1, "nitrogen": 0}, "what": "one periodic stack of amorphous BaO and InP(001), with two interfaces", "formula": "Ba61In48O73P40", "method": "A stack is periodic, with two abrupt interfaces on InP(001), and has no native oxide, interlayer, hydrogen or fixed charge. Both of the channel's faces end in In. The insulator has just enough extra anions to take the electrons of the faces' cut bonds. The insulator was melted and quenched between the faces by the learned potential PET-MAD, with every mass set to 25 u, under restraints that keep the channel whole, its back bonds free of anions, the anions apart and the film unpolarised. Then r²SCAN relaxed it for up to about eight steps at one k-point, with the channel's inner planes held, and lined up the two sides by the potentials at their atoms. The insulator's edges are medians over 6 cells of the glass alone, which PET-MAD quenched and r²SCAN relaxed. They are from PBE0 with 1/ε∞ of exact exchange, in one snapshot of PET-MAD's zero-point and 300 K vibrations. The channel's edges are HSE06's at r²SCAN's lattice, with the valence edge raised as spin–orbit coupling raises r²SCAN's. The code is our DFT code, but for the channel's lattice and spin–orbit shift and the glass's ε∞, which are VASP's.", "check_against_measurements": {"summary": "This method failed its check, against internal photoemission from one group on 12 channels and photoemission from seven groups on silicon. Between channels, a change in the insulator's conduction edge over the channel's valence edge was 0.68 eV off (root mean square), where 0.5 was allowed and predicting no change gives 0.70. A change of insulator was 0.69 eV off for electrons, against 0.64, and 0.87 for holes, against 0.92. Without silica, both were about twice as far off as predicting no change. Against internal photoemission, the conduction edges of insulators other than silica lay 0.5 eV too low on silicon, on average, and 0.5 eV too high on germanium. Barriers for holes were 0.7 eV too high on average, and Al₂O₃'s and HfO₂'s on silicon 0.9 to 2.3 eV too high. Nine of the alloy channels weren't compared, SiGe among them. The channel's gap, which the barrier for electrons subtracts, is unchecked, as are the density, the permittivity and the bonds.", "properties": {}}, "caveats": ["The potential feels no long-range field, and it sets where the ions near the interface end up, and so the interface's dipole. Melting eight pairs again in r²SCAN moved their mean barriers by up to 0.7 eV, and the standard errors leave that out.", "A stack has a gap if r²SCAN gives it over 0.3 eV at its one k-point. The others are averaged in, and the mean is unsound if they are the majority.", "By our own rule, a cell is partly crystallised if its cations' strongest Bragg peak is over half a perfect crystal's. Glassy ones have 0.15 to 0.4 of it, and some lie between.", "The hybrid's gaps of these glasses can miss those of real films by about 2 eV either way. Silica's is 9.9 eV against a measured 8.9 (Afanas'ev and Stesmans, 2000)."], "this_stack": {"electron_barrier_ev": 1.157, "hole_barrier_ev": 1.211, "r2scan_gap_at_one_k_point_ev": 1.557}, "mean_of_all_stacks": {"electron_barrier_ev": 1.563, "hole_barrier_ev": 0.804, "percent_with_a_gap": 100.0}, "partly_crystallised": false, "strongest_bragg_peak_of_the_cations": 0.323, "mean_atom_of_the_channel_faces": {"bonds_to_insulator_anions": 2.125, "bonds_to_insulator_cations": 0.0, "bonds_along_the_face": 0.0, "share_with_under_four_bonds": 0.062}, "largest_force_left_ev_angstrom": 0.872, "quench_ps": 13.8, "structure_from_learned_potential": {"lattice_angstrom": [[11.81, 0.0, 0.0], [0.0, 11.81, 0.0], [0.0, 0.0, 41.783]], "sites_fractional": [["In", 0.958, 0.9708, 0.3513], ["In", 0.2876, 0.2926, 0.3571], ["In", 0.9853, 0.552, 0.366], ["In", 0.2288, 0.7383, 0.3512], ["In", 0.5428, 0.0389, 0.3566], ["In", 0.7057, 0.2105, 0.3521], ["In", 0.5045, 0.5136, 0.3469], ["In", 0.7549, 0.7351, 0.3554], ["P", 0.1223, 0.387, 0.3246], ["P", 0.3766, 0.1284, 0.3225], ["P", 0.1152, 0.8765, 0.3175], ["P", 0.3653, 0.6285, 0.3152], ["P", 0.6284, 0.3743, 0.3173], ["P", 0.8717, 0.1292, 0.3182], ["P", 0.6218, 0.8723, 0.3212], ["P", 0.8777, 0.6216, 0.3161], ["In", 0.008, 0.2569, 0.2856], ["In", 0.2514, 0.0042, 0.2845], ["In", 0.9986, 0.748, 0.2816], ["In", 0.2419, 0.4931, 0.2834], ["In", 0.4973, 0.2483, 0.2833], ["In", 0.7461, 0.9957, 0.2839], ["In", 0.5008, 0.7549, 0.2835], ["In", 0.7517, 0.4986, 0.2821], ["P", 0.125, 0.125, 0.2473], ["P", 0.375, 0.375, 0.2473], ["P", 0.125, 0.625, 0.2473], ["P", 0.375, 0.875, 0.2473], ["P", 0.625, 0.125, 0.2473], ["P", 0.875, 0.375, 0.2473], ["P", 0.625, 0.625, 0.2473], ["P", 0.875, 0.875, 0.2473], ["In", 0.0, 0.0, 0.212], ["In", 0.25, 0.25, 0.212], ["In", 0.0, 0.5, 0.212], ["In", 0.25, 0.75, 0.212], ["In", 0.5, 0.0, 0.212], ["In", 0.75, 0.25, 0.212], ["In", 0.5, 0.5, 0.212], ["In", 0.75, 0.75, 0.212], ["P", 0.125, 0.375, 0.1767], ["P", 0.375, 0.125, 0.1767], ["P", 0.125, 0.875, 0.1767], ["P", 0.375, 0.625, 0.1767], ["P", 0.625, 0.375, 0.1767], ["P", 0.875, 0.125, 0.1767], ["P", 0.625, 0.875, 0.1767], ["P", 0.875, 0.625, 0.1767], ["In", 0.0, 0.25, 0.1413], ["In", 0.25, 0.0, 0.1413], ["In", 0.0, 0.75, 0.1413], ["In", 0.25, 0.5, 0.1413], ["In", 0.5, 0.25, 0.1413], ["In", 0.75, 0.0, 0.1413], ["In", 0.5, 0.75, 0.1413], ["In", 0.75, 0.5, 0.1413], ["P", 0.125, 0.125, 0.106], ["P", 0.375, 0.375, 0.106], ["P", 0.125, 0.625, 0.106], ["P", 0.375, 0.875, 0.106], ["P", 0.625, 0.125, 0.106], ["P", 0.875, 0.375, 0.106], ["P", 0.625, 0.625, 0.106], ["P", 0.875, 0.875, 0.106], ["In", 0.0013, 0.9999, 0.0715], ["In", 0.2475, 0.2542, 0.0693], ["In", 0.0064, 0.4953, 0.0708], ["In", 0.2549, 0.7494, 0.0697], ["In", 0.5009, 0.9965, 0.0691], ["In", 0.7479, 0.2478, 0.0718], ["In", 0.4963, 0.5021, 0.0709], ["In", 0.7512, 0.7479, 0.0714], ["P", 0.1342, 0.3897, 0.0313], ["P", 0.3645, 0.1179, 0.0334], ["P", 0.1307, 0.8818, 0.035], ["P", 0.3743, 0.6211, 0.0319], ["P", 0.6189, 0.3695, 0.0373], ["P", 0.8695, 0.12, 0.036], ["P", 0.63, 0.8645, 0.033], ["P", 0.8777, 0.619, 0.037], ["In", 0.9896, 0.2613, 0.0062], ["In", 0.2062, 0.0324, 0.996], ["In", 0.0115, 0.7422, 0.0052], ["In", 0.2604, 0.5189, 0.9867], ["In", 0.4748, 0.2647, 0.0032], ["In", 0.7919, 0.9596, 0.0015], ["In", 0.5292, 0.7098, 0.9986], ["In", 0.7549, 0.4855, 0.0051], ["O", 0.5424, 0.0093, 0.891], ["O", 0.8551, 0.6535, 0.3912], ["O", 0.2332, 0.2338, 0.4004], ["O", 0.7736, 0.2816, 0.5399], ["O", 0.8779, 0.0946, 0.6226], ["O", 0.5686, 0.2411, 0.7324], ["Ba", 0.9933, 0.233, 0.3961], ["O", 0.5226, 0.4838, 0.8003], ["O", 0.2759, 0.0004, 0.9522], ["O", 0.8838, 0.1116, 0.8866], ["Ba", 0.3494, 0.1482, 0.7805], ["O", 0.2068, 0.5902, 0.6191], ["Ba", 0.9952, 0.5975, 0.6288], ["O", 0.4097, 0.4067, 0.3767], ["Ba", 0.6707, 0.5832, 0.8282], ["Ba", 0.5111, 0.7818, 0.4079], ["Ba", 0.5537, 0.2442, 0.5329], ["O", 0.5645, 0.8203, 0.4993], ["Ba", 0.6117, 0.0364, 0.7231], ["O", 0.1321, 0.1962, 0.526], ["O", 0.8136, 0.4122, 0.8189], ["O", 0.7285, 0.999, 0.9575], ["Ba", 0.8435, 0.4842, 0.5583], ["O", 0.6114, 0.6255, 0.3716], ["O", 0.3169, 0.7684, 0.7981], ["Ba", 0.8974, 0.742, 0.5097], ["O", 0.9525, 0.9708, 0.8063], ["Ba", 0.7402, 0.9538, 0.8596], ["O", 0.1466, 0.8921, 0.8859], ["O", 0.1233, 0.6453, 0.3812], ["Ba", 0.766, 0.2091, 0.9441], ["O", 0.1534, 0.1087, 0.7401], ["Ba", 0.6598, 0.0803, 0.6167], ["Ba", 0.7565, 0.0431, 0.4243], ["O", 0.6217, 0.4273, 0.4555], ["O", 0.8336, 0.9945, 0.7341], ["O", 0.6542, 0.2952, 0.6396], ["Ba", 0.8867, 0.9614, 0.6756], ["O", 0.063, 0.7291, 0.4754], ["O", 0.8978, 0.8384, 0.9785], ["Ba", 0.2909, 0.0924, 0.5516], ["Ba", 0.8709, 0.3243, 0.8724], ["Ba", 0.0772, 0.5927, 0.7209], ["O", 0.6901, 0.3556, 0.9031], ["Ba", 0.5242, 0.4401, 0.9398], ["Ba", 0.9785, 0.5216, 0.9429], ["O", 0.4074, 0.6638, 0.4468], ["O", 0.0367, 0.0048, 0.3938], ["Ba", 0.0295, 0.0132, 0.4857], ["Ba", 0.0631, 0.0562, 0.8468], ["Ba", 0.7348, 0.4737, 0.4051], ["Ba", 0.2707, 0.7714, 0.9392], ["O", 0.8505, 0.9079, 0.4641], ["Ba", 0.1998, 0.692, 0.564], ["O", 0.965, 0.1944, 0.4548], ["Ba", 0.6335, 0.3067, 0.7868], ["Ba", 0.7183, 0.982, 0.5128], ["O", 0.9626, 0.4416, 0.4029], ["O", 0.2091, 0.4424, 0.466], ["O", 0.4363, 0.97, 0.755], ["O", 0.887, 0.7656, 0.6518], ["Ba", 0.5062, 0.0133, 0.9509], ["Ba", 0.3231, 0.0251, 0.8796], ["Ba", 0.3441, 0.612, 0.6664], ["Ba", 0.2808, 0.4016, 0.5236], ["Ba", 0.9748, 0.8068, 0.4195], ["Ba", 0.9762, 0.949, 0.9233], ["O", 0.1563, 0.4333, 0.7536], ["O", 0.8733, 0.3754, 0.9806], ["Ba", 0.4958, 0.8302, 0.5552], ["O", 0.6733, 0.9678, 0.6664], ["O", 0.3614, 0.3903, 0.6641], ["O", 0.8336, 0.8216, 0.8968], ["O", 0.6841, 0.8649, 0.5898], ["O", 0.2815, 0.8755, 0.5446], ["Ba", 0.1383, 0.7688, 0.8289], ["O", 0.871, 0.5236, 0.5019], ["O", 0.6465, 0.1368, 0.4716], ["O", 0.0605, 0.3891, 0.9085], ["O", 0.36, 0.369, 0.9797], ["O", 0.0622, 0.3937, 0.6726], ["Ba", 0.67, 0.7629, 0.6435], ["Ba", 0.242, 0.453, 0.8805], ["Ba", 0.2581, 0.0069, 0.4001], ["O", 0.5428, 0.5892, 0.6476], ["O", 0.9688, 0.6786, 0.5709], ["O", 0.119, 0.647, 0.9757], ["Ba", 0.4829, 0.8988, 0.8096], ["Ba", 0.7139, 0.7826, 0.9405], ["Ba", 0.2839, 0.5349, 0.416], ["O", 0.6792, 0.7952, 0.8141], ["Ba", 0.2673, 0.7755, 0.4844], ["O", 0.513, 0.0082, 0.405], ["O", 0.2967, 0.5446, 0.9373], ["Ba", 0.0194, 0.5202, 0.4591], ["O", 0.3228, 0.8065, 0.3863], ["O", 0.5584, 0.232, 0.9609], ["O", 0.5341, 0.1494, 0.8161], ["Ba", 0.1923, 0.2281, 0.464], ["O", 0.3753, 0.3027, 0.5744], ["O", 0.9729, 0.3823, 0.598], ["Ba", 0.8969, 0.8795, 0.5907], ["Ba", 0.9517, 0.186, 0.5607], ["Ba", 0.4581, 0.0106, 0.4782], ["O", 0.2505, 0.9879, 0.4602], ["Ba", 0.8466, 0.8257, 0.7755], ["O", 0.0061, 0.6759, 0.775], ["Ba", 0.9663, 0.1198, 0.7617], ["O", 0.7585, 0.2537, 0.3973], ["O", 0.3611, 0.6028, 0.5303], ["Ba", 0.2197, 0.2571, 0.9411], ["Ba", 0.0186, 0.484, 0.7991], ["O", 0.8234, 0.8891, 0.374], ["O", 0.5125, 0.0449, 0.5415], ["Ba", 0.2518, 0.8751, 0.7479], ["O", 0.9156, 0.9782, 0.5379], ["Ba", 0.5389, 0.2178, 0.8718], ["Ba", 0.1931, 0.3765, 0.6207], ["Ba", 0.7978, 0.3089, 0.4794], ["Ba", 0.2032, 0.3008, 0.7094], ["O", 0.4816, 0.787, 0.9568], ["Ba", 0.8796, 0.2932, 0.6453], ["O", 0.2612, 0.6791, 0.7205], ["O", 0.3968, 0.2354, 0.4907], ["Ba", 0.3293, 0.5654, 0.7817], ["O", 0.3336, 0.2476, 0.8911], ["O", 0.1779, 0.5575, 0.8334], ["O", 0.0794, 0.143, 0.9783], ["O", 0.6465, 0.5877, 0.9768], ["Ba", 0.5318, 0.6013, 0.4891], ["Ba", 0.5075, 0.2713, 0.437], ["Ba", 0.5054, 0.4154, 0.6117], ["Ba", 0.56, 0.377, 0.689], ["O", 0.2618, 0.031, 0.8229]]}, "structure_after_r2scan": {"lattice_angstrom": [[11.81, 0.0, 0.0], [0.0, 11.81, 0.0], [0.0, 0.0, 41.783]], "sites_fractional": [["In", 0.9609, 0.9702, 0.3518], ["In", 0.2891, 0.2927, 0.3576], ["In", 0.9958, 0.5699, 0.3685], ["In", 0.2474, 0.7519, 0.3515], ["In", 0.4956, 0.9857, 0.3561], ["In", 0.7422, 0.25, 0.3451], ["In", 0.5056, 0.521, 0.3507], ["In", 0.7584, 0.7364, 0.3579], ["P", 0.1265, 0.3881, 0.3249], ["P", 0.3767, 0.1278, 0.3225], ["P", 0.1178, 0.8776, 0.3177], ["P", 0.3698, 0.6287, 0.3158], ["P", 0.6212, 0.3847, 0.3155], ["P", 0.8782, 0.126, 0.3159], ["P", 0.6266, 0.8681, 0.3205], ["P", 0.8805, 0.6237, 0.318], ["In", 0.0139, 0.2616, 0.2846], ["In", 0.251, 0.0042, 0.2842], ["In", 0.9998, 0.7482, 0.2821], ["In", 0.2438, 0.4947, 0.2837], ["In", 0.4963, 0.2461, 0.2826], ["In", 0.7444, 0.9952, 0.2829], ["In", 0.5017, 0.7545, 0.2831], ["In", 0.7567, 0.5045, 0.2817], ["P", 0.125, 0.125, 0.2473], ["P", 0.375, 0.375, 0.2473], ["P", 0.125, 0.625, 0.2473], ["P", 0.375, 0.875, 0.2473], ["P", 0.625, 0.125, 0.2473], ["P", 0.875, 0.375, 0.2473], ["P", 0.625, 0.625, 0.2473], ["P", 0.875, 0.875, 0.2473], ["In", 0.0, 0.0, 0.212], ["In", 0.25, 0.25, 0.212], ["In", 0.0, 0.5, 0.212], ["In", 0.25, 0.75, 0.212], ["In", 0.5, 0.0, 0.212], ["In", 0.75, 0.25, 0.212], ["In", 0.5, 0.5, 0.212], ["In", 0.75, 0.75, 0.212], ["P", 0.125, 0.375, 0.1767], ["P", 0.375, 0.125, 0.1767], ["P", 0.125, 0.875, 0.1767], ["P", 0.375, 0.625, 0.1767], ["P", 0.625, 0.375, 0.1767], ["P", 0.875, 0.125, 0.1767], ["P", 0.625, 0.875, 0.1767], ["P", 0.875, 0.625, 0.1767], ["In", 0.0, 0.25, 0.1413], ["In", 0.25, 0.0, 0.1413], ["In", 0.0, 0.75, 0.1413], ["In", 0.25, 0.5, 0.1413], ["In", 0.5, 0.25, 0.1413], ["In", 0.75, 0.0, 0.1413], ["In", 0.5, 0.75, 0.1413], ["In", 0.75, 0.5, 0.1413], ["P", 0.125, 0.125, 0.106], ["P", 0.375, 0.375, 0.106], ["P", 0.125, 0.625, 0.106], ["P", 0.375, 0.875, 0.106], ["P", 0.625, 0.125, 0.106], ["P", 0.875, 0.375, 0.106], ["P", 0.625, 0.625, 0.106], ["P", 0.875, 0.875, 0.106], ["In", 0.0004, 0.0012, 0.0715], ["In", 0.2463, 0.2555, 0.069], ["In", 0.0048, 0.4962, 0.0707], ["In", 0.2531, 0.7519, 0.0696], ["In", 0.4999, 0.9975, 0.0689], ["In", 0.7479, 0.248, 0.0719], ["In", 0.4957, 0.5032, 0.0708], ["In", 0.7492, 0.7494, 0.0712], ["P", 0.1339, 0.3928, 0.0315], ["P", 0.3638, 0.1202, 0.0336], ["P", 0.1305, 0.8856, 0.035], ["P", 0.3723, 0.623, 0.0326], ["P", 0.6196, 0.3711, 0.0379], ["P", 0.8699, 0.1221, 0.0362], ["P", 0.627, 0.8652, 0.0331], ["P", 0.8746, 0.6198, 0.0373], ["In", 0.9879, 0.2653, 0.0059], ["In", 0.2051, 0.0381, 0.9958], ["In", 0.0087, 0.7448, 0.0062], ["In", 0.2578, 0.5261, 0.9871], ["In", 0.4732, 0.2698, 0.0035], ["In", 0.7883, 0.9626, 0.002], ["In", 0.525, 0.7105, 0.9979], ["In", 0.7528, 0.4863, 0.0042], ["O", 0.5373, 0.0159, 0.8921], ["O", 0.8619, 0.6606, 0.394], ["O", 0.2364, 0.2365, 0.4015], ["O", 0.7692, 0.2707, 0.5396], ["O", 0.8676, 0.0859, 0.6229], ["O", 0.6148, 0.2567, 0.7316], ["Ba", 0.9988, 0.2373, 0.3985], ["O", 0.5106, 0.4934, 0.8014], ["O", 0.276, 0.0049, 0.9526], ["O", 0.8742, 0.1216, 0.8897], ["Ba", 0.3326, 0.1594, 0.7827], ["O", 0.1995, 0.5774, 0.6169], ["Ba", 0.9865, 0.5852, 0.6306], ["O", 0.4114, 0.4052, 0.3773], ["Ba", 0.6568, 0.591, 0.8298], ["Ba", 0.5218, 0.7809, 0.4161], ["Ba", 0.5474, 0.2409, 0.5342], ["O", 0.5547, 0.8171, 0.4932], ["Ba", 0.6162, 0.0468, 0.7248], ["O", 0.119, 0.1734, 0.5259], ["O", 0.8023, 0.4227, 0.8209], ["O", 0.7268, 0.0013, 0.9581], ["Ba", 0.8348, 0.4738, 0.5603], ["O", 0.6155, 0.6296, 0.3754], ["O", 0.304, 0.7883, 0.7949], ["Ba", 0.8868, 0.7372, 0.5129], ["O", 0.9441, 0.9689, 0.8093], ["Ba", 0.7328, 0.9559, 0.8605], ["O", 0.1471, 0.8937, 0.8906], ["O", 0.1389, 0.6647, 0.3823], ["Ba", 0.7639, 0.2124, 0.9429], ["O", 0.1545, 0.1116, 0.7411], ["Ba", 0.649, 0.0723, 0.6189], ["Ba", 0.754, 0.0507, 0.4233], ["O", 0.6191, 0.4317, 0.4537], ["O", 0.8354, 0.9874, 0.7353], ["O", 0.6448, 0.293, 0.6378], ["Ba", 0.8801, 0.9532, 0.6764], ["O", 0.0559, 0.732, 0.4778], ["O", 0.8953, 0.8417, 0.9795], ["Ba", 0.285, 0.0866, 0.5541], ["Ba", 0.8645, 0.3358, 0.8724], ["Ba", 0.0624, 0.602, 0.7214], ["O", 0.685, 0.3662, 0.9037], ["Ba", 0.5164, 0.4403, 0.9381], ["Ba", 0.9788, 0.5297, 0.9419], ["O", 0.3906, 0.662, 0.4432], ["O", 0.0368, 0.0116, 0.3938], ["Ba", 0.0247, 0.0084, 0.4897], ["Ba", 0.0497, 0.0558, 0.8504], ["Ba", 0.743, 0.4799, 0.4083], ["Ba", 0.2623, 0.7793, 0.9375], ["O", 0.8406, 0.9104, 0.4626], ["Ba", 0.1875, 0.6865, 0.5652], ["O", 0.959, 0.1937, 0.4542], ["Ba", 0.629, 0.3172, 0.7877], ["Ba", 0.711, 0.9796, 0.5114], ["O", 0.9801, 0.4507, 0.4034], ["O", 0.198, 0.4422, 0.4694], ["O", 0.4324, 0.9909, 0.7553], ["O", 0.8763, 0.7569, 0.6514], ["Ba", 0.5048, 0.0173, 0.9515], ["Ba", 0.3169, 0.0369, 0.8825], ["Ba", 0.3306, 0.6035, 0.6665], ["Ba", 0.2823, 0.4076, 0.5265], ["Ba", 0.9737, 0.8172, 0.4235], ["Ba", 0.97, 0.9561, 0.9256], ["O", 0.1455, 0.4432, 0.7538], ["O", 0.8735, 0.3787, 0.9801], ["Ba", 0.4886, 0.8236, 0.554], ["O", 0.6683, 0.9632, 0.6688], ["O", 0.3454, 0.3821, 0.6647], ["O", 0.8338, 0.8262, 0.8988], ["O", 0.6655, 0.8556, 0.5918], ["O", 0.2759, 0.8692, 0.5466], ["Ba", 0.1287, 0.7784, 0.8259], ["O", 0.8582, 0.5181, 0.5023], ["O", 0.642, 0.1404, 0.4698], ["O", 0.0574, 0.3975, 0.9072], ["O", 0.3579, 0.3757, 0.9811], ["O", 0.0466, 0.4051, 0.6718], ["Ba", 0.6559, 0.7551, 0.647], ["Ba", 0.2399, 0.4638, 0.8784], ["Ba", 0.2489, 0.015, 0.4038], ["O", 0.5334, 0.578, 0.6514], ["O", 0.9587, 0.6683, 0.57], ["O", 0.1162, 0.6512, 0.9766], ["Ba", 0.474, 0.9143, 0.8093], ["Ba", 0.7118, 0.782, 0.9409], ["Ba", 0.2702, 0.5177, 0.4175], ["O", 0.667, 0.8043, 0.8178], ["Ba", 0.2641, 0.7714, 0.4871], ["O", 0.5282, 0.0169, 0.4036], ["O", 0.2852, 0.5459, 0.9378], ["Ba", 0.0117, 0.5265, 0.4621], ["O", 0.365, 0.8495, 0.376], ["O", 0.5561, 0.2358, 0.9616], ["O", 0.5274, 0.1526, 0.8165], ["Ba", 0.1839, 0.2283, 0.469], ["O", 0.3704, 0.2946, 0.573], ["O", 0.9618, 0.3705, 0.5987], ["Ba", 0.8792, 0.8653, 0.5928], ["Ba", 0.9403, 0.1726, 0.5643], ["Ba", 0.4524, 0.0152, 0.4791], ["O", 0.2431, 0.9819, 0.4614], ["Ba", 0.8343, 0.8255, 0.7773], ["O", 0.9953, 0.6793, 0.7764], ["Ba", 0.9651, 0.1131, 0.7631], ["O", 0.7584, 0.2593, 0.3927], ["O", 0.367, 0.6055, 0.5294], ["Ba", 0.2161, 0.273, 0.941], ["Ba", 0.0103, 0.4895, 0.7998], ["O", 0.8242, 0.8934, 0.3737], ["O", 0.5034, 0.0388, 0.5385], ["Ba", 0.2555, 0.8887, 0.7421], ["O", 0.9007, 0.9617, 0.5381], ["Ba", 0.5382, 0.2232, 0.8711], ["Ba", 0.1798, 0.3658, 0.6215], ["Ba", 0.7942, 0.3061, 0.4815], ["Ba", 0.1875, 0.308, 0.7093], ["O", 0.4793, 0.7871, 0.9562], ["Ba", 0.8645, 0.2874, 0.647], ["O", 0.2503, 0.6844, 0.7189], ["O", 0.3926, 0.2429, 0.4903], ["Ba", 0.3192, 0.5796, 0.7791], ["O", 0.3416, 0.2669, 0.8945], ["O", 0.1728, 0.5687, 0.8323], ["O", 0.0784, 0.1478, 0.9781], ["O", 0.6425, 0.5882, 0.9768], ["Ba", 0.5273, 0.5994, 0.4882], ["Ba", 0.5028, 0.2727, 0.4374], ["Ba", 0.488, 0.4111, 0.6124], ["Ba", 0.5577, 0.3811, 0.6884], ["O", 0.2467, 0.0581, 0.8281]]}, "definitions": "The barrier for holes is the channel's valence edge less the insulator's, and that for electrons is the insulator's conduction edge less the channel's. By our own rule, the glass's valence edge passes over one filled level for every 20 anions, which in oxides usually puts it 0.2 to 0.7 eV under the highest, and with nitrogen can put it further. Its conduction edge passes over up to as many empty levels that are spread over fewer than ten atoms.", "run_times": ["r²SCAN and HSE06 on the channel's crystal in our DFT code (8 atoms): 28 s on 16 vCPUs (AMD EPYC).", "melt, quench and vibrations of the glass with PET-MAD, 6 runs (88 atoms): 935 to 1,506 s each on 4 vCPUs (AMD EPYC).", "r²SCAN relaxation of the glass in our DFT code, 6 runs (88 atoms): 201 to 2,735 s each on 16 vCPUs (AMD EPYC, Intel Xeon).", "levels of the glass in our DFT code, once with HSE06 and twice with dielectric-dependent PBE0, 6 runs (88 atoms): 299 to 526 s each on 16 vCPUs (AMD EPYC, Intel Xeon).", "melt and quench of the insulator on the channel with PET-MAD, 10 runs (222 atoms): 488 to 3,494 s each on 16 vCPUs (AMD EPYC, Intel Xeon).", "r²SCAN relaxation of the stack in our DFT code, 10 runs (222 atoms): 439 to 850 s each on 16 vCPUs (AMD EPYC, Intel Xeon)."]}